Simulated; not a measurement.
{"formula": "KUNbO6", "space_group": "Pnma", "property": "electric field gradients and quadrupole couplings", "method": {"name": "r²SCAN", "program": "dft", "known_error": "In our tests on 74 crystals, 83 quadrupole couplings of various elements lay typically 10% from the measured ones, and within 25% four times in five, though small ones can be far off."}, "notes": ["The gradients are for atoms at rest. Vzz is the tensor's principal value of largest size. A coupling is the size of eQVzz/h, for the isotope's tabulated quadrupole moment Q (Stone, IAEA, INDC(NDS)-0833, 2021). A site's number counts its element's sites in the structure's order. The gradients are calculated with harder PAW data than usual, which can change the gradients at elements other than U by about a tenth.", "Spin–orbit coupling is left out, which can move the gradients at and beside U. In our tests it moved some heavy elements' by next to nothing, and Bi's in Bi₂Se₃ by over half.", "The remaining notes are on the crystal's structure and ground state.", "Where empty 5f levels set the gap, that in r²SCAN can be far narrower than a hybrid functional's, and we haven't tested it against measurement.", "With spin–orbit coupling a gap in r²SCAN is usually too narrow, so it needn't be nearer the real one than the gap without."], "caution": "Some of these results are doubtful; see the notes after them.", "structure": {"cell": {"a": 10.302, "b": 7.579, "c": 13.444}, "sites": [["K", "8d", 0.1427, 0.0084, 0.0588], ["U", "4c", 0.1469, 0.25, 0.7765], ["U", "4c", 0.3151, 0.25, 0.2994], ["Nb", "8d", 0.047, 0.0006, 0.3917], ["O", "4c", 0.0467, 0.25, 0.8894], ["O", "4c", 0.1034, 0.25, 0.3841], ["O", "4c", 0.2171, 0.25, 0.1876], ["O", "4c", 0.2546, 0.25, 0.6698], ["O", "4c", 0.4122, 0.25, 0.4144], ["O", "4c", 0.4816, 0.25, 0.8572], ["O", "8d", 0.058, 0.532, 0.7323], ["O", "8d", 0.107, 0.5492, 0.528], ["O", "8d", 0.2319, 0.5296, 0.3438]], "relaxed_in": "r²SCAN", "starting_structure": "a calculated one from the Materials Project"}, "values": {"sites": {"K": {"Vzz_1e21_V_per_m2": -1.02, "asymmetry": 0.87, "isotope": "39K", "quadrupole_coupling_size_MHz": 1.49, "highest_NQR_line_MHz": 0.835}, "U1": {"Vzz_1e21_V_per_m2": 78.9, "asymmetry": 0.46, "Vzz_axis": "towards a neighbouring O"}, "U2": {"Vzz_1e21_V_per_m2": 81.9, "asymmetry": 0.46, "Vzz_axis": "towards a neighbouring O"}, "Nb": {"Vzz_1e21_V_per_m2": -2.79, "asymmetry": 0.65, "isotope": "93Nb", "quadrupole_coupling_size_MHz": 21.6, "highest_NQR_line_MHz": 3.46}, "O1": {"Vzz_1e21_V_per_m2": 1.31, "asymmetry": 0.07, "isotope": "17O", "quadrupole_coupling_size_MHz": 0.809, "highest_NQR_line_MHz": 0.243}, "O2": {"Vzz_1e21_V_per_m2": 1.71, "asymmetry": 0.67, "isotope": "17O", "quadrupole_coupling_size_MHz": 1.06, "highest_NQR_line_MHz": 0.296}, "O3": {"Vzz_1e21_V_per_m2": 1.55, "asymmetry": 0.07, "isotope": "17O", "quadrupole_coupling_size_MHz": 0.958, "highest_NQR_line_MHz": 0.287}, "O4": {"Vzz_1e21_V_per_m2": 1.46, "asymmetry": 0.03, "isotope": "17O", "quadrupole_coupling_size_MHz": 0.902, "highest_NQR_line_MHz": 0.27}, "O5": {"Vzz_1e21_V_per_m2": 1.26, "asymmetry": 0.16, "isotope": "17O", "quadrupole_coupling_size_MHz": 0.779, "highest_NQR_line_MHz": 0.232}, "O6": {"Vzz_1e21_V_per_m2": -1.97, "asymmetry": 0.73, "isotope": "17O", "quadrupole_coupling_size_MHz": 1.22, "highest_NQR_line_MHz": 0.338}, "O7": {"Vzz_1e21_V_per_m2": -1.74, "asymmetry": 0.25, "isotope": "17O", "quadrupole_coupling_size_MHz": 1.08, "highest_NQR_line_MHz": 0.32}, "O8": {"Vzz_1e21_V_per_m2": 1.95, "asymmetry": 0.08, "isotope": "17O", "quadrupole_coupling_size_MHz": 1.21, "highest_NQR_line_MHz": 0.362}, "O9": {"Vzz_1e21_V_per_m2": -2.66, "asymmetry": 0.21, "isotope": "17O", "quadrupole_coupling_size_MHz": 1.65, "highest_NQR_line_MHz": 0.49}}}, "ground_state": {"method": "r²SCAN", "program": "dft", "energy_above_hull_meV_per_atom": 0, "magnetic_order": "none"}, "notes_on_the_results": {"notes": ["Where the asymmetry is near 1, Vzz's sign and axis say little.", "The remaining notes are on the crystal's structure and ground state.", "The ground state's band edges weren't searched for again with spin–orbit coupling, so its gap with that may be too wide."]}, "run_times": {"this_property": ["r²SCAN single point with electric field gradients (72 atoms, 54 k-points, 800 eV cutoff): 2.9 min on 16 vCPUs (AMD EPYC)."]}}